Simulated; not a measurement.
{"formula": "V2NiRh", "space_group": "I4/mmm", "property": "relaxed structure and formation energy", "method": {"name": "r²SCAN", "program": "dft", "known_error": "On alloys and other crystals with few anions or none in our tests, it missed measured formation enthalpies by 0.05 eV per atom and volumes by 1.5% on average. Its competing phases and elements may have used any of our builds. Put on one zero, their energies agreed within 0.13 meV per atom in nine of ten, but about one magnetic run in fifty ended in another state."}, "notes": ["A learned potential took the relaxation's first steps, and DFT finished it. No distortion of lower symmetry was looked for, except any that an order of spins or orbitals brings, so the crystal may be unstable against one.", "The hull is built from a list of measured and predicted phases of these elements, in the same method. Most of those were relaxed by a learned potential and then loosely by DFT, which in a few left the potential's cell as it was.", "In our tests the cohesive energies of 22 transition metals missed by 0.4 eV per atom on average, and a compound carries its elements' errors in proportion.", "The states at the Fermi level are averaged over about 0.1 eV.", "The formation energy is relative to bcc V, ferromagnetic fcc Ni and fcc Rh.", "Our list of phases has no other structure of this formula, so none was compared."], "values": {"formation_energy_eV_per_atom": -0.306, "energy_above_hull_meV_per_atom": 38, "cohesive_energy_eV_per_atom": 5.17, "band_gap_eV": 0.0, "states_at_fermi_level_per_eV_per_atom": 0.91, "unenhanced_sommerfeld_coefficient_mJ_per_K2_per_mol_of_atoms": 2.14, "density_g_per_cm3": 8.75, "volume_Å3_per_atom": 12.5, "magnetic_order": "none", "dimensions_of_bonding": 3, "is_polar": false, "nearest_neighbours_Å": {"Ni–Rh": 2.6, "V–V": 2.6}, "neighbours": {"V": "4 V at 2.60 Å, 4 Ni at 2.61 Å and 4 Rh at 2.61 Å [cuboctahedron]", "Ni": "4 Rh at 2.60 Å and 8 V at 2.61 Å [cuboctahedron]", "Rh": "4 Ni at 2.60 Å and 8 V at 2.61 Å [cuboctahedron]"}, "shortest_distances_of_other_pairs_Å": {"Ni–Ni": 3.68, "Rh–Rh": 3.68}, "lowest_mixture_of_other_formulas": [{"formula": "VNi3", "space_group": "I4/mmm", "share_of_atoms": 0.333, "formation_energy_eV_per_atom": -0.223, "structure_is_from": "the Materials Project"}, {"formula": "V3Rh", "space_group": "Pm-3n", "share_of_atoms": 0.333, "formation_energy_eV_per_atom": -0.365, "structure_is_from": "the Materials Project"}, {"formula": "VRh", "space_group": "Cmmm", "share_of_atoms": 0.333, "formation_energy_eV_per_atom": -0.442, "structure_is_from": "the Materials Project"}], "energy_above_that_mixture_meV_per_atom": 38}, "structure": {"cell": {"a": 3.681, "c": 7.381}, "sites": [["V", "4d", 0, 0.5, 0.25], ["Ni", "2a", 0, 0, 0], ["Rh", "2b", 0, 0, 0.5]], "relaxed_in": "r²SCAN", "before_relaxation": {"source": "a calculated one from the Alexandria database", "space_group": "I4/mmm", "cell": {"a": 3.705, "c": 7.483}, "sites": [["V", "4d", 0, 0.5, 0.25], ["Ni", "2a", 0, 0, 0], ["Rh", "2b", 0, 0, 0.5]]}}, "notes_on_the_results": {"notes": ["No lower state came from starting with parallel or opposed spins."]}, "run_times": {"relaxation_and_ground_state": ["The learned potential PET-OMat, first guess at the structure, which DFT may not use (4 atoms): 11 s on 4 vCPUs (Intel Xeon).", "r²SCAN single point, 10 runs: from 7 s (4 atoms, 200 k-points, spin-polarised) to 33 s (8 atoms, 300 k-points, spin-polarised, light settings) on 4 vCPUs (Intel Xeon), summing to 2.8 min.", "r²SCAN relaxation (4 atoms, 800 k-points, 5 steps): 10 s on 4 vCPUs (Intel Xeon).", "r²SCAN relaxation (4 atoms, 4,500 k-points, 4 steps): 5 s on 16 vCPUs (AMD EPYC).", "r²SCAN single point with band energies (4 atoms, 864 k-points, bands at 336 k-points): 15 s on 4 vCPUs (AMD EPYC).", "Together these used 15 vCPU-minutes."]}}